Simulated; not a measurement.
{"formula": "TaV5S2", "space_group": "Immm", "property": "altermagnetism and spin splitting", "method": {"name": "r²SCAN", "program": "dft", "known_error": "Its classing of a given order agreed with a second analysis for all 137 antiferromagnets in our tests, so it is as sure as the calculated order and structure."}, "notes": ["In the calculated order, spins are parallel out to 3.04 Å, and opposed in all of the V2–V2 pairs at 3.08 Å and in none at 3.09 Å. An element's sites are numbered as they come in the structure. The real crystal's pattern can be another.", "The values leave out spin–orbit coupling."], "caution": "The crystal's structure or ground state is in some doubt; see the notes after the results.", "values": {"is_altermagnet": false, "largest_spin_moment_within_a_sphere_μB": 0.35}, "structure": {"cell": {"a": 3.119, "b": 6.133, "c": 11.557}, "sites": [["Ta", "2a", 0, 0, 0], ["V", "2d", 0.5, 0, 0.5], ["V", "8l", 0, 0.2478, 0.3648], ["S", "4j", 0.5, 0, 0.2873]], "relaxed_in": "r²SCAN", "starting_structure": "a calculated one from the Alexandria database"}, "ground_state": {"method": "r²SCAN", "program": "dft", "energy_above_hull_meV_per_atom": 146, "magnetic_order": "antiferromagnetic", "kind_of_order_is_decided_in_this_method": false}, "notes_on_the_results": {"notes": ["It isn't an altermagnet, since an inversion takes one spin's atoms to the other's, which makes the two spins' bands the same at every k-point. None of the orders that were searched is one.", "The remaining notes are on the crystal's structure and ground state.", "The magnetic order is undecided, since the lowest states are too close to rank with confidence. DFT often gives a metal weak moments that the real one lacks, so this one's may not be real."]}}